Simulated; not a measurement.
{"formula": "Ag4SiO4", "space_group": "P4_2/n", "property": "quasiparticle band gap", "method": {"name": "G₀W₀ from r²SCAN with the DFT code's correction for the incomplete basis, without phonons or spin–orbit coupling, but for the values that name the coupling", "program": "The DFT code, with the basis correction from", "known_error": "In our tests on 29 compounds of Ag, G₀W₀ from r²SCAN with the basis correction and the self-energy's diagonal alone missed 16 measured band gaps by 0.2 eV on average (by 7% in the median) and by 0.4 at worst, and was too wide in 4 and too narrow in 12. It lay from 0.27 eV below to 0.70 eV above the 13 measured optical gaps, which excitons can lower, and differed from them by 9% in the median. Spin–orbit coupling was included in those tests."}, "notes": ["For the gap with spin–orbit coupling, each band edge is moved as the coupling moves it in r²SCAN.", "Excitons absorb light below this gap: by some tens of meV in a covalent semiconductor, by up to several tenths of an eV in an oxide, and by 1 to 4 eV where molecular ions or separate groups, such as NO₂⁻ or VO₄³⁻, hold them."], "values": {"band_gap_eV": 2.14, "gap_type": "indirect", "valence_top_at": "Z", "conduction_bottom_at": "Γ", "least_direct_gap_eV": 2.63, "least_direct_gap_at": "Γ", "numerical_error_eV": 0.25, "quasiparticle_weight_at_valence_top": 0.74, "quasiparticle_weight_at_conduction_bottom": 0.77, "gap_between_the_same_states_in_r²SCAN_eV": 0.97, "gap_between_the_same_states_with_bare_exchange_eV": 8.2, "band_gap_with_spin_orbit_eV": 2.13, "least_direct_gap_with_spin_orbit_eV": 2.57}, "structure": {"origin_choice": 2, "cell": {"a": 7.415, "c": 4.758}, "sites": [["Ag", "8g", 0.0733, 0.6389, 0.208], ["Si", "2a", 0.25, 0.25, 0.25], ["O", "8g", 0.0794, 0.1871, 0.0549]], "relaxed_in": "r²SCAN", "starting_structure": "a measured one from the Crystallography Open Database"}, "ground_state": {"method": "r²SCAN", "program": "dft", "energy_above_hull_meV_per_atom": 0, "band_gap_eV": 0.97, "magnetic_order": "none"}, "notes_on_the_results": {"notes": ["On 16 k-points, with the screening and the empty bands cut off at 100 eV, G₀W₀'s gap is an unconverged 1.90 eV between the final edge states. Extrapolating the mesh, from 8 and 16 points, changes that by −0.01 eV. The DFT code's own correction for the incomplete basis, taken from two further runs on that finer mesh, one without it and one with it and with the program's own choice of bands and screening cutoff, changes it by +0.25 eV. The numerical error is about ±0.25 eV, mostly from the basis. The basis's share of that error isn't measured for this crystal, but is taken as 40% of the correction, and at least 0.25 eV.", "G₀W₀ more than doubles r²SCAN's gap, so it depends more than usual on that start. In our tests on 14 such crystals (with an extrapolated basis), a start from HSE06 gave 0.1 to 1.3 eV more, with a median of 0.45.", "The compact d levels of Ag converge very slowly with the basis in GW, so where they form a band edge, the gap rests on the DFT code's correction for that basis, and may be off by a few tenths of an eV.", "Spin–orbit coupling changes r²SCAN's gap by under 0.02 eV.", "As is usual, this G₀W₀ takes only the self-energy's diagonal, and linearises the quasiparticle equation. The weights Z are from the runs without the basis correction.", "The DFT code gives the quasiparticle levels and their correction for the basis, and our own scripts extrapolate them in k-points and interpolate them onto a denser mesh of k-points."]}, "run_times": {"this_property": ["G₀W₀@r²SCAN quasiparticle energies with their ground state, 2 runs (18 atoms, 698 bands, 100 eV screening cutoff): 26 s (8 k-points) and 51 s (16 k-points) on 4 vCPUs (AMD EPYC).", "r²SCAN single point with band energies, 2 runs (18 atoms, 90 k-points): 15 s (bands at 1 k-point) and 17 s (bands at 2 k-points) on 4 vCPUs (AMD EPYC).", "G₀W₀@r²SCAN quasiparticle energies without the basis correction, with their ground state (18 atoms, 16 k-points, 698 bands, 100 eV screening cutoff): 56 s on 4 vCPUs (Intel Xeon).", "G₀W₀@r²SCAN quasiparticle energies with the basis correction, with their ground state (18 atoms, 16 k-points, 467 bands, 101 eV screening cutoff): 55 s on 4 vCPUs (Intel Xeon).", "r²SCAN+SOC single point with band energies (18 atoms, 54 k-points, with a search for the band edges over many further k-points): 22 s on 16 vCPUs (AMD EPYC).", "Together these used 21 vCPU-minutes."]}}